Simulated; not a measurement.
{"formula": "LaNiPd", "space_group": "Immm", "property": "plasma frequency and Fermi velocity", "method": {"name": "r²SCAN", "program": "The DFT code and BoltzTraP2 26.3.1", "known_error": "In our tests on 28 metals, its plasma frequencies missed the measured ones by 13% in the median and were mostly too high, most of all in the magnets Fe and FeSn, at 1.7 and 2.6 times the measured."}, "notes": ["The sums over the Fermi surface are at 300 K, without spin–orbit coupling. The plasma frequency is Drude's, unscreened. All electrons are taken to have one mean free path λ, which isn't calculated. Correlations that make electrons heavier are left out.", "These are the figures of the magnetic order that is given, and can change much with that order."], "caution": "Some of these results are doubtful; see the notes after them.", "structure": {"cell": {"a": 4.222, "b": 7.552, "c": 7.884}, "sites": [["La", "4i", 0, 0, 0.2511], ["Ni", "4g", 0, 0.3499, 0], ["Pd", "4h", 0, 0.322, 0.5]], "relaxed_in": "r²SCAN", "starting_structure": "a calculated one from the Alexandria database"}, "values": {"plasma_frequency_eV": 2.72, "rms_fermi_velocity_1e5_m_per_s": 2.98, "resistivity_times_mean_free_path_1e-16_ohm_m2": 23.1, "lowest_plasma_frequency_eV": 2.58, "highest_plasma_frequency_eV": 2.96, "resistivity_times_mean_free_path_along_best_axis_1e-16_ohm_m2": 18.0, "resistivity_times_mean_free_path_along_worst_axis_1e-16_ohm_m2": 29.8}, "ground_state": {"method": "r²SCAN", "program": "dft", "energy_above_hull_meV_per_atom": 90, "magnetic_order": "antiferromagnetic", "kind_of_order_is_decided_in_this_method": false}, "notes_on_the_results": {"notes": ["The plasma frequency is 2.96 eV along a, 2.59 along b and 2.58 along c, with a root mean square of 2.72. On their own k-mesh, these sums have 0.66 states per eV and atom at the Fermi level.", "The resistivity times λ is 18.0 × 10⁻¹⁶ Ω m² along a, 24.3 along b and 29.8 along c, with a harmonic mean of 23.1.", "A check of the slopes at some points suggests that the interpolation makes the plasma frequency about 3% too low.", "The remaining notes are on the crystal's structure and ground state.", "The magnetic order is undecided, since the lowest states are too close to rank with confidence. DFT often gives a metal weak moments that the real one lacks, so this one's may not be real."]}, "run_times": {"this_property": ["r²SCAN single point with band energies, 61 runs (12 atoms, 384 k-points, spin-polarised): from 36 s to 3.0 min (both of those: bands at 402 k-points) on 16 vCPUs, summing to 65 min.", "BoltzTraP2, band interpolation and Boltzmann transport, 4 runs (12 atoms): from 4 s (18 bands, 239 irreducible k-points) to 24 s (18 bands, 1,777 irreducible k-points) on 4 vCPUs (AMD EPYC), summing to 40 s.", "BoltzTraP2, band interpolation and Boltzmann transport, 2 runs (12 atoms, 18 bands): 55 s (4,774 irreducible k-points) and 11 min (14,054 irreducible k-points) on 32 vCPUs.", "Together these used 24 vCPU-hours."]}}